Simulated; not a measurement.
{"formula": "SrVSi2O6", "space_group": "C2/c", "property": "magnetic ground state among collinear orders", "method": {"name": "r²SCAN+U (U = 1 eV on V)", "program": "dft", "known_error": "On oxides and halides with a U in our tests, it told rightly whether a magnet has a net moment or is an antiferromagnet in 158 of 184, missed measured ordered moments by 0.3 μB on average, and gave an order to 10 of 11 that really have none. Its competing phases and elements may have used any of our builds. Put on one zero, their energies agreed within 0.13 meV per atom in nine of ten, but about one magnetic run in fifty ended in another state."}, "notes": ["The moments are spins alone, and a site's is that within a sphere whose radius is about 0.4 of its atom's shortest bond.", "In our tests on oxides, the gap in r²SCAN with a U missed measured ones by 0.5 eV on average, and was about as often too wide as too narrow."], "caution": "Some of these results are doubtful; see the notes after them.", "structure": {"cell": {"a": 9.975, "b": 9.307, "c": 5.26, "beta": 103.8}, "sites": [["Sr", "4e", 0, 0.1969, 0.25], ["V", "4e", 0, 0.592, 0.25], ["Si", "8f", 0.2149, 0.0908, 0.782], ["O", "8f", 0.1196, 0.4176, 0.1471], ["O", "8f", 0.1437, 0.2424, 0.7042], ["O", "8f", 0.1536, 0.0156, 0.0197]], "relaxed_in": "r²SCAN+U (U = 1 eV on V)", "starting_structure": "a guess, made by putting other elements into another crystal's structure, and relaxing or resizing it with learned potentials"}, "values": {"magnetic_order": "antiferromagnetic", "kind_of_order_is_decided_in_this_method": true, "net_moment_μB_per_formula_unit": 0.0, "site_moments_μB": {"V": [2.26, -2.26]}, "list_of_orders": [{"order": "the ground state's order (spins opposed in all of the V–V pairs at 3.18 Å and all at 5.80 Å)", "energy_meV_per_magnetic_atom": -32}, {"order": "spins opposed in all of the V–V pairs at 3.18 Å and half at 5.80 Å", "energy_meV_per_magnetic_atom": -32}, {"order": "spins opposed in all of the V–V pairs at 3.18 Å and none at 5.80 Å", "energy_meV_per_magnetic_atom": -31}, {"order": "spins opposed in half of the V–V pairs at 3.18 Å and half at 5.80 Å", "energy_meV_per_magnetic_atom": -16.6}, {"order": "parallel spins", "energy_meV_per_magnetic_atom": 0}]}, "ground_state": {"method": "r²SCAN+U", "program": "dft", "energy_above_hull_meV_per_atom": 0}, "notes_on_the_results": {"notes": ["By their coarse meshes of k-points, the list's energies can be several meV off.", "Spins are opposed in all of the V–V pairs at 3.14 Å. The spins form alternating (001) layers, 2.6 Å apart.", "This is the lowest state found from 11 collinear starts. The list's distances and energies, per V, are from rougher runs with fewer k-points, on the structure relaxed from parallel spins. With the two compared states relaxed and with the full k-points, this state lies 38 meV per V below parallel spins. The list leaves out further states, from −16.5 up."]}}